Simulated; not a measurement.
{"formula": "Pb3ZrTi2O9", "space_group": "Pmm2", "property": "surface energy and band edges", "of": {"face": "(1 0 0)", "terminations": ["ZrTi2O6, with Pb3O3 at 1.98 Å beneath it as cut", "Pb3O3, with ZrTi2O6 at 1.98 Å beneath it as cut"]}, "method": {"name": "r²SCAN on a slab, with HSE06 for the band edges that are marked so", "program": "dft", "known_error": "In our tests on ten faces, ionisation energies were on average 0.4 eV off in HSE06 and 0.8 in r²SCAN, and up to 1.1 and 1.7 too low (MgO), and seven faces' affinities 0.3 and 0.4 eV off on average, and up to 0.9 and 1.2; the surface energy is untested."}, "notes": ["The cut breaks 13.6 Pb–O (2.50 to 2.84 Å), 3.9 Ti–O (2.02 Å) and 1.9 Zr–O (2.03 Å) bonds per nm², besides 3.9 Pb–O (2.90 Å) contacts, for the two new faces together.", "The slab's two sides differ, so its energy and stress are their means, and any pair of numbers is in the order of the terminations.", "The slab is bare and stoichiometric. A learned potential (PET-OMat) chose its cut and starting positions, from which r²SCAN relaxed it, with its middle held. A reconstruction may have been missed.", "The remaining notes are on the crystal's structure and ground state.", "The gap in r²SCAN is typically 20 to 30% too narrow, by our tests."], "caution": "Some of these results are doubtful; see the notes after them.", "values": {"mean_surface_energy_J_per_m2": 0.81, "ionisation_energy_eV": [5.36, 4.93], "electron_affinity_eV": [2.89, 2.47], "ionisation_energy_hse06_eV": [5.71, 5.28], "electron_affinity_hse06_eV": [2.32, 1.89], "mean_tensile_surface_stress_averaged_over_directions_N_per_m": 1.6, "outer_atoms_move_out_from_slab_middle_A": [{"Zr": 0.07, "Ti": -0.25, "O": {"least": -0.26, "greatest": 0.13}}, {"Pb": -0.1, "O": {"least": -0.15, "greatest": 0.09}}]}, "structure": {"cell": {"a": 3.965, "b": 11.792, "c": 4.367}, "sites": [["Pb", "1a", 0, 0, 0], ["Pb", "2g", 0, 0.3251, 0.0011], ["Zr", "1d", 0.5, 0.5, 0.5586], ["Ti", "2h", 0.5, 0.1622, 0.5511], ["O", "1b", 0, 0.5, 0.6613], ["O", "1c", 0.5, 0, 0.6529], ["O", "1d", 0.5, 0.5, 0.1114], ["O", "2g", 0, 0.1625, 0.6438], ["O", "2h", 0.5, 0.163, 0.1517], ["O", "2h", 0.5, 0.3231, 0.6486]], "relaxed_in": "r²SCAN", "starting_structure": "a calculated one from the Materials Project", "slab": {"atoms": 75, "thickness_A": 19.8, "surface_cell": {"a": 4.37, "b": 11.79, "gamma": 90.0}}}, "ground_state": {"method": "r²SCAN", "program": "dft", "energy_above_hull_meV_per_atom": 23, "magnetic_order": "none"}, "notes_on_the_results": {"notes": ["The surface stress isn't converged with thickness: a thinner slab gives 1.9 N/m.", "The values leave out spin–orbit coupling, which takes the crystal's gap from 2.46 to 2.44 eV, and can move both band edges."]}, "run_times": {"this_property": ["The learned potential PET-OMat, first guess at the structure, which DFT may not use (15 atoms): 14 s on 4 vCPUs (AMD EPYC).", "The learned potential PET-OMat, screening and relaxations of candidate slabs, 4 runs (at most 128 atoms): from 60 s (1 face) to 11 min (12 faces) on 16 vCPUs, summing to 17 min.", "r²SCAN single point, 10 runs (cell with vacuum): from 19 s (45 atoms, 10 k-points) to 2.2 min (150 atoms, 6 k-points) on 16 vCPUs (AMD EPYC), summing to 8.7 min.", "r²SCAN single point, 10 runs: from 15 s (15 atoms, 90 k-points) to 47 s (45 atoms, 6 k-points, cell with vacuum) on 4 vCPUs (AMD EPYC), summing to 4.7 min.", "r²SCAN relaxation in a fixed cell, 8 runs (cell with vacuum): from 12 s (15 atoms, 20 k-points, 7 steps) to 5.8 min (150 atoms, 4 k-points, 16 steps) on 16 vCPUs (AMD EPYC), summing to 13 min.", "r²SCAN single point with band energies, 4 runs (cell with vacuum): from 36 s (30 atoms, 30 k-points, bands at 39 k-points) to 5.6 min (150 atoms, 6 k-points, bands at 14 k-points) on 16 vCPUs (AMD EPYC), summing to 9.3 min.", "r²SCAN single point with band energies, 2 runs (15 atoms, bands at 1 k-point): 11 s (36 k-points) and 16 s (50 k-points) on 4 vCPUs (AMD EPYC).", "HSE06 single point with band energies (15 atoms, 50 k-points, bands at 5 k-points): 18 s on 16 vCPUs (AMD EPYC 9R45).", "HSE06 single point, 3 runs (cell with vacuum): from 69 s (15 atoms, 12 k-points) to 15 min (45 atoms, 6 k-points) on 16 vCPUs (AMD EPYC), summing to 21 min.", "HSE06 single point (90 atoms, 2 k-points, cell with vacuum): 45 min on 32 vCPUs (AMD EPYC).", "Together these used 43 vCPU-hours.", "These runs were for 5 cuts of its faces together."]}}